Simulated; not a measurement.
{"series": "SiH3CH3* → CH3* + SiH3* on PtSi(011)", "what_changes": "the layer that covers the face", "about": "These values are gathered from the members' own records, and the series may have further members that aren't given here. A pair of members is compared in the methods that have both. The methods disagree on it if two put it in opposite orders, each by more than any stated margin, and it's otherwise too close to tell if one is within that margin. Signs are counted likewise. A percentage is null where the mean size is within the margin. Agreement between methods doesn't show that they're right.", "quantities": [{"quantity": "the top above the free molecule, in eV", "methods_and_checks": ["Plane-wave PAW DFT. rev-vdW-DF2 made the structures and vibrations, from starts that learned potentials proposed, and r²SCAN+rVV10, optB88-vdW and RPBE are single points on those structures. optB88-vdW is close kin to rev-vdW-DF2, so their agreement shows little. RPBE has no dispersion, so it binds large fragments too weakly, to the slab and to each other. A star marks what is adsorbed. Energies are electronic, with no zero-point energy unless they say so. PET-MAD ran with D3 dispersion. A covered cell keeps its whole layer, and no barrier to getting through that is counted. Against 15 barriers of small molecules on Ru, Rh, Ir and NiAl, derived from measurements (three are those of functionals that match molecular beams, one of them RPBE), the mean absolute error was 0.41 eV (46% of the mean size) in rev-vdW-DF2, 0.50 (55%) in r²SCAN+rVV10, 0.35 (39%) in optB88-vdW and 0.16 (18%) in RPBE. On average rev-vdW-DF2 put the 7 from the gas 0.56 eV (77%) too low, the 5 splittings on the surface 0.29 eV (31%) too low and the 3 recombinations 0.28 eV (22%) too high. In rev-vdW-DF2, 29 differences between them of over 0.2 eV (0.87 on average) were 58% off, and 86% had the right sign. So rev-vdW-DF2 missed our pass mark (0.2 eV and 25%, with differences under 50% off and 85% right in sign). RPBE met it. Trends between faces are barely tested. No measured case had a halogen, a precursor or a large ligand, or was on Mo or a silicide. That check is of clean faces. Among spectators only two values were checked, water's binding among O on Ru and CO's barrier to burning among O on Rh (with 0.44 of a layer, against the measured 0.5), and the mean absolute error was 0.18 eV (20% of the mean size) in rev-vdW-DF2, 0.33 (37%) in r²SCAN+rVV10, 0.18 (21%) in optB88-vdW and 0.27 (30%) in RPBE. These are too few for a pass."], "members": [{"member": "none", "rev-vdW-DF2": 0.92, "r²SCAN+rVV10": 0.83, "optB88-vdW": 0.95, "RPBE": 1.71}, {"member": "CH2CHCH2*, 6 in the cell, or 3.8 a nm²", "note": "Its own record lists doubts.", "rev-vdW-DF2": 1.9, "r²SCAN+rVV10": 1.96, "optB88-vdW": 1.74, "RPBE": 2.71}, {"member": "CH3*, 6 in the cell, or 3.8 a nm²", "rev-vdW-DF2": 0.98, "r²SCAN+rVV10": 0.9, "optB88-vdW": 0.97, "RPBE": 1.85}, {"member": "PF3*, 7 in the cell, or 4.4 a nm²", "note": "Its own record lists doubts.", "rev-vdW-DF2": 0.92, "r²SCAN+rVV10": 0.75, "optB88-vdW": 0.88, "RPBE": 1.96}, {"member": "F*, 8 in the cell, or 5.1 a nm²", "note": "Its own record lists doubts.", "rev-vdW-DF2": 1.7, "r²SCAN+rVV10": 1.79, "optB88-vdW": 1.66, "RPBE": 2.78}, {"member": "Cl*, 10 in the cell, or 6.3 a nm²", "note": "On the lowest proposed path DFT couldn't converge this step's saddle, so the barrier is only an estimate, which may be too high or too low. Its own record lists doubts.", "rev-vdW-DF2": 1.86, "r²SCAN+rVV10": 1.93, "optB88-vdW": 1.89, "RPBE": 3.2}, {"member": "Si*, 25 in the cell, or 15.8 a nm²", "note": "Its own record lists doubts.", "rev-vdW-DF2": 1.46, "r²SCAN+rVV10": 1.56, "optB88-vdW": 1.43, "RPBE": 2.13}, {"member": "Pt*, 28 in the cell, or 17.7 a nm²", "note": "On the lowest proposed path DFT couldn't converge this step's saddle, so the barrier is only an estimate, which may be too high or too low. Its own record lists doubts.", "rev-vdW-DF2": 0.17, "r²SCAN+rVV10": 0.01, "optB88-vdW": 0.27, "RPBE": 1.15}], "agreement": {"margin": 0.05, "all methods but RPBE": {"on_each_member's_sign": {"agree": 7, "disagree": 0, "too_close_to_tell": 1}, "on_each_pair's_order": {"agree": 25, "disagree": 0, "too_close_to_tell": 3}}, "all methods": {"on_each_member's_sign": {"agree": 7, "disagree": 0, "too_close_to_tell": 1}, "on_each_pair's_order": {"agree": 23, "disagree": 3, "too_close_to_tell": 2}}, "r²SCAN+rVV10 against rev-vdW-DF2": {"on_each_member's_sign": {"agree": 7, "disagree": 0, "too_close_to_tell": 1}, "on_each_pair's_order": {"agree": 26, "disagree": 0, "too_close_to_tell": 2}, "mean_difference": -0.0225, "mean_absolute_difference_as_percent_of_the_mean_size": 8.3, "mean_absolute_difference_in_changes_between_members_as_percent_of_their_mean_size": 19.2}, "optB88-vdW against rev-vdW-DF2": {"on_each_member's_sign": {"agree": 8, "disagree": 0}, "on_each_pair's_order": {"agree": 25, "disagree": 0, "too_close_to_tell": 3}, "mean_difference": -0.015, "mean_absolute_difference_as_percent_of_the_mean_size": 4.4, "mean_absolute_difference_in_changes_between_members_as_percent_of_their_mean_size": 12.2}, "RPBE against rev-vdW-DF2": {"on_each_member's_sign": {"agree": 8, "disagree": 0}, "on_each_pair's_order": {"agree": 24, "disagree": 2, "too_close_to_tell": 2}, "mean_difference": 0.948, "mean_absolute_difference_as_percent_of_the_mean_size": 76.5, "mean_absolute_difference_in_changes_between_members_as_percent_of_their_mean_size": 35.4}}}]}